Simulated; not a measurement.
{"step": "H2O* → OH* + H*", "face": "IrAl(110)", "about": "Part of a network of reactions for the thermal atomic layer deposition of IrAl on itself. The slab was cut from the crystal at rev-vdW-DF2's lattice (a = 3.006 Å), and is 6.5 Å thick, with its lowest 50% of atoms held and Al and Ir outermost. In rev-vdW-DF2 it had the lowest surface energy, by only 1 to 3%, of 8 endings of 5 low-index faces that aren't polar, each in its smallest cell, at chemical potentials midway between those of the film's equilibria with its two neighbouring solids. In rev-vdW-DF2's tests of this slab with Cl, CO and an adatom, a finer k-mesh than the energies' moved an energy of adsorption by up to 0.04 eV (2.2%), a wider cell (where the site was the same) by 0.02 eV (1.0%), and more held layers by 0.08 eV (4.1%), where the percentages are of those energies' mean size.", "method": "Plane-wave PAW DFT in our DFT code. rev-vdW-DF2 made the structures and vibrations, from starts that learned potentials proposed, and r²SCAN+rVV10, optB88-vdW and RPBE are single points on those structures. optB88-vdW is close kin to rev-vdW-DF2, so their agreement shows little, and RPBE has no dispersion, so it binds large fragments too weakly. A star marks what is adsorbed. Each fragment is alone in its cell on a clean face, where a film that grows is crowded and rough. Energies are electronic, with no zero-point energy unless they say so. The slab is Al32Ir32, with its lowest 32 atoms held, in a cell of 1.02 nm² by 22.5 Å, with a dipole correction. Its k-mesh is 2×2 shifted for structures and 3×3 for energies, which are extrapolated from a Gaussian smearing of 0.2 eV. Each energy had a search for lower electronic states. rev-vdW-DF2's also tested for a magnet, and the other methods have spin only where it found one. Wavenumbers are with the slab held still, so by the reduced mass the stretch of a bond to one of its atoms is too low, by up to about half where that atom is much the lighter. Reactants and products are each at their lowest found, and apart, from runs that aren't among those timed here. Free molecules and solids were relaxed in rev-vdW-DF2 too, in cells and meshes of their own, and each method has one cutoff for them and the slab. Atoms count as bonded within 1.22 times the sum of their covalent radii plus 0.1 Å, and hollows of different stacking aren't told apart.", "search": "The learned potential PET-MAD began 18 scans and 40 guesses with the bonds half made, and refined the lowest, which it also tried at 24 other places. Another learned potential climbed from 32 copies of the lowest tops. DFT tried 2 of the lowest paths, and a lower one may exist. Moves between sites and conformers are taken to be faster than the step. One calculator jumped between all these structures, which is the likely cause of any warning on its trajectory's energy.", "known_errors": ["Against 15 barriers of small molecules on Ru, Rh, Ir and NiAl, derived from measurements (three are those of functionals that match molecular beams, one of them RPBE), the mean absolute error was 0.41 eV (46% of the mean size) in rev-vdW-DF2, 0.50 (55%) in r²SCAN+rVV10, 0.35 (39%) in optB88-vdW and 0.16 (18%) in RPBE. On average rev-vdW-DF2 put the 7 from the gas 0.56 eV (77%) too low, the 5 splittings on the surface 0.29 eV (31%) too low and the 3 recombinations 0.28 eV (22%) too high. In rev-vdW-DF2, 29 differences between them of over 0.2 eV (0.87 on average) were 58% off, and 86% had the right sign. So rev-vdW-DF2 missed our pass mark (0.2 eV and 25%, with differences under 50% off and 85% right in sign). RPBE met it. Trends between faces are barely tested. No measured case had a halogen, a precursor or a large ligand, or was on Mo or a silicide.", "A random 162 steps were searched again on PET-MAD alone, about three times as hard and from another seed. In rev-vdW-DF2 its top was over 0.1 eV lower (about 14% of a typical barrier) in 24, and that much higher in 11. Only 10 of the lower ones were converged saddles that lead to the products, and those were at most 0.5 eV lower.", "As a test of the program alone, VASP made r²SCAN+rVV10 single points on the same structures for 1099 steps of smaller fragments without spin. Its barriers differed from our DFT code's by a mean 0.004 eV (0.6% of their mean size), and by at most 0.03."], "outcome": "The top is a saddle that was converged on DFT's forces, with a negative curvature along its mode. DFT relaxations from its two sides gave the structures before and after it. Those could stop at 0.05 eV/Å, so either may be a shelf and no true minimum.", "top_above_the_reactants_eV": {"rev-vdW-DF2": 0.49, "r²SCAN+rVV10": 0.55, "optB88-vdW": 0.48, "RPBE": 0.56, "range": "0.08 eV, 15% of their mean size (0.07 eV without RPBE)"}, "top_above_the_free_molecule_eV": {"rev-vdW-DF2": -0.12, "r²SCAN+rVV10": -0.13, "optB88-vdW": -0.14, "RPBE": 0.32, "range": "0.46 eV, 259% of their mean size (0.02 eV without RPBE)", "signs": "differ, but only by RPBE's"}, "reaction_energy_eV": {"rev-vdW-DF2": -0.61, "r²SCAN+rVV10": -0.73, "optB88-vdW": -0.61, "RPBE": -0.34, "range": "0.39 eV, 68% of their mean size (0.12 eV without RPBE)", "signs": "agree"}, "rates": {"about": "By transition-state theory, at kT/h over the highest in free energy of the top and the two sides, with no tunnelling, diffusion or count of equivalent paths. Where two fragments meet, a constant is per site, and is to be multiplied by both coverages. The adsorbate's atoms vibrate harmonically on a rigid slab, with imaginary modes and those under 50 cm⁻¹ raised to that, which understates the entropy of what is loosely bound.", "°C": [200, 300, 400], "forward": {"rev-vdW-DF2_zero_point_change_to_the_top_eV": -0.18, "rev-vdW-DF2_prefactor_over_the_top_at_300_°C_per_s": "1.2e+12", "log10_rate_constant_per_s": {"rev-vdW-DF2": [8.7, 9.3, 9.8], "r²SCAN+rVV10": [8.1, 8.8, 9.3], "optB88-vdW": [8.8, 9.4, 9.8], "RPBE": [7.9, 8.7, 9.2], "range": [0.9, 0.7, 0.6], "range_without_RPBE": [0.7, 0.6, 0.5]}}, "backward": {"rev-vdW-DF2_zero_point_change_to_the_top_eV": -0.05, "rev-vdW-DF2_prefactor_over_the_top_at_300_°C_per_s": "4.0e+12", "log10_rate_constant_per_s": {"rev-vdW-DF2": [1.5, 3.4, 4.8], "r²SCAN+rVV10": [-0.5, 1.8, 3.4], "optB88-vdW": [1.5, 3.4, 4.8], "RPBE": [3.4, 5.1, 6.2], "range": [3.9, 3.3, 2.8], "range_without_RPBE": [2.0, 1.6, 1.4]}}, "from_the_gas": {"about": "Of an ideal gas that is trapped at every collision, and then either leaves or takes this step, on 15 sites a nm².", "collisions_per_site_and_s_at_10_Pa": [19000.0, 17000.0, 16000.0], "log10_chance_per_collision": {"rev-vdW-DF2": [-0.8, -1.1, -1.3], "r²SCAN+rVV10": [-0.7, -1.0, -1.2], "optB88-vdW": [-0.6, -0.9, -1.2], "RPBE": [-5.4, -4.9, -4.6], "range": [4.8, 4.0, 3.4], "range_without_RPBE": [0.2, 0.2, 0.1]}}}, "in_rev-vdW-DF2": {"apart": {"H2O*": "O to 1 Al", "H*": "H to 1 Ir", "OH*": "O to 2 Al and 1 Ir"}, "along_the_path": {"before": {"eV_against_the_top_on_the_structures_mesh": -0.46, "parting_O1–H2_Å": 0.98, "bonded": "O to 1 Al"}, "top": {"eV_against_the_top_on_the_structures_mesh": 0.0, "parting_O1–H2_Å": 1.34, "bonded": "O to 1 Al; H to 1 Ir"}, "after": {"eV_against_the_top_on_the_structures_mesh": -0.67, "parting_O1–H2_Å": 2.63, "bonded": "O to 1 Al; H to 1 Ir"}}, "at_the_top": {"bonds_to_the_slab_Å": {"O1–Al(s)": [1.87], "H2–Ir(s)": [1.86]}, "own_bonds_Å": {"O1–H3": 0.98}, "bader_charge_e": -0.44, "bader_charges_e": {"O1": -1.24, "H2": 0.25, "H3": 0.55}, "work_function_eV": {"clean": 5.22, "with_it": 5.05}, "d_band_centre_of_the_bonded_atoms_when_clean_eV": -1.69, "largest_move_of_a_slab_atom_Å": 0.33, "wavenumbers_cm-1": "1118i 113 254 435 461 621 850 1150 3613", "structure_Å": "O1 0.00 0.00 2.09; H2 -1.16 -0.14 1.43; H3 0.19 -0.78 2.65; Al(s) 0.62 -0.02 0.32; Ir(s) -2.05 -0.04 -0.21"}}, "notes": ["No barrier was sought between the gas and its adsorbed state."], "run_times": ["a search for a fragment's poses with the learned potential PET-MAD (67 atoms): 109 s on 16 vCPUs (Intel Xeon).", "a search for a step's saddles with the learned potential PET-MAD (67 atoms): 715 s on 16 vCPUs (Intel Xeon).", "rev-vdW-DF2 search for a saddle and its ends in our DFT code, with the learned potential PET-MAD choosing the steps, 2 runs (67 atoms): 286 to 948 s each on 16 vCPUs (AMD EPYC, Intel Xeon).", "rev-vdW-DF2 relaxation of a slab in our DFT code (64 atoms): 18 s on 16 vCPUs (AMD EPYC).", "rev-vdW-DF2 single point on a slab in our DFT code, with a search for lower electronic states, 3 runs (64 to 67 atoms): 18 to 173 s each on 16 vCPUs (AMD EPYC).", "r²SCAN+rVV10 single point on a slab in our DFT code, with a search for lower electronic states, 2 runs (64 to 67 atoms): 67 to 130 s each on 16 vCPUs (AMD EPYC, Intel Xeon).", "optB88-vdW single point on a slab in our DFT code, with a search for lower electronic states, 2 runs (64 to 67 atoms): 24 to 45 s each on 16 vCPUs (AMD EPYC).", "RPBE single point on a slab in our DFT code, with a search for lower electronic states, 2 runs (64 to 67 atoms): 18 to 19 s each on 16 vCPUs (AMD EPYC).", "searches for saddles and their ends with a learned potential, and not DFT (67 atoms): 5 s on one shared H100.", "rev-vdW-DF2 force constants of an adsorbate by finite differences in our DFT code (67 atoms): 343 s on 16 vCPUs (Intel Xeon)."]}